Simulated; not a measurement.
{"formula": "NaMgIrH4", "space_group": "P2_1/m", "property": "effective masses", "method": {"name": "r²SCAN without spin–orbit coupling or phonons, as the bare bands' conductivity masses, averaged over each edge's carriers at 300 K", "program": "The DFT code and BoltzTraP2 26.3.1", "known_error": "In our tests against HSE06 with spin–orbit coupling, r²SCAN's mean masses were 8% off for the electrons of 12 semiconductors and 13% off for the holes of nine, which were mostly too light."}, "notes": ["A carrier's mass is the harmonic mean over directions.", "The distance to the next band is the least at one k-point, among the states within 0.1 eV of the edge.", "Coordinates of k are in the reciprocal axes of the conventional cell.", "The remaining notes are on the crystal's structure and ground state.", "The gap in r²SCAN is typically 20 to 30% too narrow, by our tests."], "structure": {"cell": {"a": 5.333, "b": 4.818, "c": 6.188, "beta": 101.63}, "sites": [["Na", "2e", 0.1265, 0.25, 0.3869], ["Mg", "2e", 0.6643, 0.25, 0.9608], ["Ir", "2e", 0.1309, 0.25, 0.8878], ["H", "2e", 0.3551, 0.25, 0.1139], ["H", "2e", 0.8693, 0.25, 0.684], ["H", "4f", 0.2603, 0.0182, 0.7495]], "relaxed_in": "r²SCAN", "starting_structure": "a calculated one from the Alexandria database"}, "values": {"electron_mass_mₑ": 0.59, "electron_masses_by_direction_mₑ": {"at 17° from the normal to the bc plane": 0.51, "along b": 0.55, "at 17° from c": 0.77}, "electron_density_of_states_mass_mₑ": 0.95, "effective_density_of_conduction_states_at_300_K_per_cm3": 2.3e+19, "conduction_bottom_at": "near k = (0.5, 0.39, −0.5)", "distance_to_the_next_conduction_band_eV": 0.18, "hole_mass_mₑ": 0.53, "hole_masses_by_direction_mₑ": {"along b": 0.24, "at 4° from a": 0.88, "at 4° from the normal to the ab plane": 3.6}, "hole_density_of_states_mass_mₑ": 0.85, "effective_density_of_valence_states_at_300_K_per_cm3": 2e+19, "valence_top_at": "zone-boundary point k = (0.5, 0, −0.5)", "distance_to_the_next_valence_band_eV": 0.61}, "ground_state": {"method": "r²SCAN", "program": "dft", "energy_above_hull_meV_per_atom": 39, "magnetic_order": "none"}, "run_times": {"this_property": ["r²SCAN single point with band energies, 5 runs (14 atoms, 60 k-points): from 4 s (bands at 252 k-points) to 13 s (bands at 320 k-points) on 16 vCPUs, summing to 40 s.", "r²SCAN single point with band energies (14 atoms, 60 k-points, bands at 1 k-point): 4 s on 4 vCPUs (AMD EPYC).", "BoltzTraP2, band interpolation and Boltzmann transport (14 atoms, 4 bands, 601 irreducible k-points): 7 s on 4 vCPUs (AMD EPYC).", "Together these used 11 vCPU-minutes."]}}